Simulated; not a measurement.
{"step": "CH3NHCH* → CH3NHC* + H*", "face": "Ir(111)", "about": "Part of a network of reactions for the thermal atomic layer deposition of Ir on itself. The slab was cut from the crystal at rev-vdW-DF2's lattice (a = 3.859 Å), and is 11.1 Å thick, with its lowest 67% of atoms held. In rev-vdW-DF2's tests of this slab with Cl, CO and an adatom, a finer k-mesh than the energies' moved an energy of adsorption by up to 0.02 eV (1.0%), a wider cell (where the site was the same) by 0.05 eV (2.3%), and more held layers by 0.06 eV (2.9%), where the percentages are of those energies' mean size.", "method": "Plane-wave PAW DFT in our DFT code. rev-vdW-DF2 made the structures and vibrations, from starts that learned potentials proposed, and r²SCAN+rVV10, optB88-vdW and RPBE are single points on those structures. optB88-vdW is close kin to rev-vdW-DF2, so their agreement shows little, and RPBE has no dispersion, so it binds large fragments too weakly. A star marks what is adsorbed. Each fragment is alone in its cell on a clean face, where a film that grows is crowded and rough. Energies are electronic, with no zero-point energy unless they say so. The slab is Ir96, with its lowest 64 atoms held, in a cell of 1.03 nm² by 30 Å, with a dipole correction. Its k-mesh is 2×2 shifted for structures and 3×3 shifted for energies, which are extrapolated from a Gaussian smearing of 0.2 eV. Each energy had a search for lower electronic states. rev-vdW-DF2's also tested for a magnet, and the other methods have spin only where it found one. Wavenumbers are with the slab held still, so by the reduced mass the stretch of a bond to one of its atoms is too low, by up to about half where that atom is much the lighter. Reactants and products are each at their lowest found, and apart, from runs that aren't among those timed here. Atoms count as bonded within 1.22 times the sum of their covalent radii plus 0.1 Å, and hollows of different stacking aren't told apart.", "search": "The learned potential PET-MAD began 18 scans and 40 guesses with the bonds half made, and refined the lowest, which it also tried at 24 other places. Another learned potential climbed from 32 copies of the lowest tops. DFT tried 4 of the lowest paths, and a lower one may exist. Moves between sites and conformers are taken to be faster than the step. One calculator jumped between all these structures, which is the likely cause of any warning on its trajectory's energy.", "known_errors": ["Against 15 barriers of small molecules on Ru, Rh, Ir and NiAl, derived from measurements (three are those of functionals that match molecular beams, one of them RPBE), the mean absolute error was 0.41 eV (46% of the mean size) in rev-vdW-DF2, 0.50 (55%) in r²SCAN+rVV10, 0.35 (39%) in optB88-vdW and 0.16 (18%) in RPBE. On average rev-vdW-DF2 put the 7 from the gas 0.56 eV (77%) too low, the 5 splittings on the surface 0.29 eV (31%) too low and the 3 recombinations 0.28 eV (22%) too high. In rev-vdW-DF2, 29 differences between them of over 0.2 eV (0.87 on average) were 58% off, and 86% had the right sign. So rev-vdW-DF2 missed our pass mark (0.2 eV and 25%, with differences under 50% off and 85% right in sign). RPBE met it. Trends between faces are barely tested. No measured case had a halogen, a precursor or a large ligand, or was on Mo or a silicide.", "A random 162 steps were searched again on PET-MAD alone, about three times as hard and from another seed. In rev-vdW-DF2 its top was over 0.1 eV lower (about 14% of a typical barrier) in 24, and that much higher in 11. Only 10 of the lower ones were converged saddles that lead to the products, and those were at most 0.5 eV lower.", "As a test of the program alone, VASP made r²SCAN+rVV10 single points on the same structures for 1099 steps of smaller fragments without spin. Its barriers differed from our DFT code's by a mean 0.004 eV (0.6% of their mean size), and by at most 0.03."], "outcome": "The top is a saddle that was converged on DFT's forces, with a negative curvature along its mode. DFT relaxations from its two sides gave the structures before and after it. Those could stop at 0.05 eV/Å, so either may be a shelf and no true minimum.", "top_above_the_reactants_eV": {"rev-vdW-DF2": 0.78, "r²SCAN+rVV10": 0.7, "optB88-vdW": 0.86, "RPBE": 0.8, "range": "0.16 eV, 20% of their mean size (0.16 eV without RPBE)"}, "reaction_energy_eV": {"rev-vdW-DF2": -0.24, "r²SCAN+rVV10": -0.25, "optB88-vdW": -0.22, "RPBE": -0.39, "range": "0.17 eV, 62% of their mean size (0.03 eV without RPBE)", "signs": "agree"}, "rates": {"about": "By transition-state theory, at kT/h over the highest in free energy of the top and the two sides, with no tunnelling, diffusion or count of equivalent paths. Where two fragments meet, a constant is per site, and is to be multiplied by both coverages. The adsorbate's atoms vibrate harmonically on a rigid slab, with imaginary modes and those under 50 cm⁻¹ raised to that, which understates the entropy of what is loosely bound.", "°C": [200, 300, 400], "forward": {"rev-vdW-DF2_zero_point_change_to_the_top_eV": -0.14, "rev-vdW-DF2_prefactor_over_the_top_at_300_°C_per_s": "1.6e+13", "log10_rate_constant_per_s": {"rev-vdW-DF2": [6.3, 7.6, 8.5], "r²SCAN+rVV10": [7.2, 8.3, 9.1], "optB88-vdW": [5.4, 6.8, 7.9], "RPBE": [6.1, 7.4, 8.3], "range": [1.8, 1.5, 1.2], "range_without_RPBE": [1.8, 1.5, 1.2]}}, "backward": {"rev-vdW-DF2_zero_point_change_to_the_top_eV": 0.02, "rev-vdW-DF2_prefactor_over_the_top_at_300_°C_per_s": "2.5e+11", "log10_rate_constant_per_s": {"rev-vdW-DF2": [0.4, 2.3, 3.6], "r²SCAN+rVV10": [1.1, 2.8, 4.1], "optB88-vdW": [-0.3, 1.7, 3.1], "RPBE": [-1.5, 0.7, 2.2], "range": [2.6, 2.1, 1.9], "range_without_RPBE": [1.4, 1.1, 1.0]}}}, "in_rev-vdW-DF2": {"apart": {"CH3NHCH*": "C to 2 Ir; N to 1 Ir", "CH3NHC*": "C to 3 Ir", "H*": "H to 1 Ir"}, "along_the_path": {"before": {"eV_against_the_top_on_the_structures_mesh": -0.79, "parting_C1–H2_Å": 1.1, "bonded": "C to 2 Ir; N to 1 Ir"}, "top": {"eV_against_the_top_on_the_structures_mesh": 0.0, "parting_C1–H2_Å": 1.36, "bonded": "C to 3 Ir; H to 1 Ir; N to 1 Ir"}, "after": {"eV_against_the_top_on_the_structures_mesh": -0.85, "parting_C1–H2_Å": 2.45, "bonded": "C to 3 Ir; H to 1 Ir"}}, "at_the_top": {"bonds_to_the_slab_Å": {"C1–Ir(s)": [1.98, 2.07, 2.17], "H2–Ir(s)": [1.73], "N3–Ir(s)": [2.19]}, "own_bonds_Å": {"C1–H2": 1.36, "C1–N3": 1.42, "N3–H4": 1.03, "N3–C5": 1.47, "C5–H6": 1.1, "C5–H7": 1.1, "C5–H8": 1.1}, "bader_charge_e": -0.1, "bader_charges_e": {"C1": -0.0, "H2": 0.03, "N3": -0.98, "H4": 0.42, "C5": 0.3, "H6": 0.06, "H7": 0.05, "H8": 0.03}, "work_function_eV": {"clean": 5.75, "with_it": 4.5}, "d_band_centre_of_the_bonded_atoms_when_clean_eV": -2.13, "largest_move_of_a_slab_atom_Å": 0.18, "wavenumbers_cm-1": "552i 120 134 190 278 309 372 548 606 758 828 936 1100 1109 1158 1370 1393 1426 1437 1788 2936 3012 3047 3358", "structure_Å": "C1 0.00 0.00 1.35; H2 -1.04 0.76 1.80; N3 0.06 -1.14 2.19; H4 1.02 -1.32 2.53; C5 -0.99 -1.46 3.17; H6 -1.97 -1.31 2.69; H7 -0.89 -2.52 3.45; H8 -0.90 -0.81 4.05; Ir(s) -0.05 -1.77 0.10; Ir(s) -1.51 0.75 0.14; Ir(s) 1.36 0.72 0.11"}}, "run_times": ["a search for a fragment's poses with the learned potential PET-MAD (104 atoms): 474 s on 16 vCPUs (AMD EPYC).", "a search for a step's saddles with the learned potential PET-MAD (104 atoms): 1,279 s on 16 vCPUs (Intel Xeon).", "rev-vdW-DF2 search for a saddle and its ends in our DFT code, with the learned potential PET-MAD choosing the steps, 2 runs (104 atoms): 2,102 to 2,684 s each on 16 vCPUs (Intel Xeon).", "rev-vdW-DF2 relaxation of a slab in our DFT code (96 atoms): 58 s on 16 vCPUs (AMD EPYC).", "rev-vdW-DF2 single point on a slab in our DFT code, with a search for lower electronic states, 3 runs (96 to 104 atoms): 37 to 2,393 s each on 16 vCPUs (AMD EPYC, Intel Xeon).", "r²SCAN+rVV10 single point on a slab in our DFT code, with a search for lower electronic states, 2 runs (96 to 104 atoms): 256 to 276 s each on 16 vCPUs (AMD EPYC).", "optB88-vdW single point on a slab in our DFT code, with a search for lower electronic states, 2 runs (96 to 104 atoms): 70 to 78 s each on 16 vCPUs (AMD EPYC).", "RPBE single point on a slab in our DFT code, with a search for lower electronic states, 2 runs (96 to 104 atoms): 52 to 89 s each on 16 vCPUs (AMD EPYC).", "searches for saddles and their ends with a learned potential, and not DFT (104 atoms): 8 s on one shared H100.", "rev-vdW-DF2 force constants of an adsorbate by finite differences in our DFT code, 2 runs (104 atoms): 2,085 to 2,601 s each on 16 vCPUs (Intel Xeon)."]}